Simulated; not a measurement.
{"formula": "Sr4PbO6", "space_group": "R-3c", "property": "relaxed structure and formation energy", "method": {"name": "r²SCAN", "program": "dft", "known_error": "On oxides and halides in our tests, it missed measured formation enthalpies by 0.07 eV per atom and volumes by 1% on average. Its competing phases and elements may have used any of our builds. Put on one zero, their energies agreed within 0.13 meV per atom in nine of ten, but about one magnetic run in fifty ended in another state."}, "notes": ["A learned potential took the relaxation's first steps, and DFT finished it. No distortion of lower symmetry was looked for, except any that an order of spins or orbitals brings, so the crystal may be unstable against one.", "The values with spin–orbit coupling rest on a further run, with no atom moved. All the others leave it out. In our tests on four compounds of Pb, formation energies lay 0.12 eV per atom below measured enthalpies on average without the coupling, and 0.03 below with it.", "The hull is built from a list of measured and predicted phases of these elements, in the same method. Most of those were relaxed by a learned potential and then loosely by DFT, which in a few left the potential's cell as it was.", "Without spin–orbit coupling, which lowers free atoms of Tl, Pb, Bi and Po, the cohesive energy is too high.", "A label such as Sr1 counts that element's sites, in the structure's order.", "The formation energy is relative to fcc Sr (ferromagnetic in r²SCAN, unlike the real metal; the moments lower that metal by about 8 meV per Sr atom), fcc Pb and O₂ molecules.", "Our list of phases has no other structure of this formula, so none was compared.", "The gap in r²SCAN is typically 20 to 30% too narrow, by our tests."], "values": {"formation_energy_eV_per_atom": -2.492, "energy_above_hull_meV_per_atom": 36, "cohesive_energy_eV_per_atom": 4.95, "band_gap_eV": 2.6, "gap_is_direct": false, "least_direct_gap_eV": 2.69, "density_g_per_cm3": 6.15, "volume_Å3_per_atom": 16.05, "magnetic_order": "none", "formation_energy_with_spin_orbit_eV_per_atom": -2.472, "band_gap_with_spin_orbit_eV": 2.61, "least_direct_gap_with_spin_orbit_eV": 2.71, "dimensions_of_bonding": 3, "is_polar": false, "nearest_neighbours_Å": {"Pb–O": 2.2, "Sr–O": 2.5}, "neighbours": {"Sr1": "6 O at 2.50 Å [distorted SrO₆ trigonal prism]", "Sr2": "8 O at 2.55 to 2.95 Å", "Pb": "6 O at 2.20 Å [PbO₆ octahedron]", "O": "1 Pb at 2.20 Å and 5 Sr at 2.50 to 2.95 Å"}, "shortest_distances_of_other_pairs_Å": {"Sr–Pb": 3.04, "Sr–Sr": 3.6}, "lowest_mixture_of_other_formulas": [{"formula": "Sr2PbO4", "space_group": "Pbam", "share_of_atoms": 0.636, "formation_energy_eV_per_atom": -2.272, "structure_is_from": "the Materials Project"}, {"formula": "SrO", "space_group": "Fm-3m", "share_of_atoms": 0.364, "formation_energy_eV_per_atom": -2.976, "structure_is_from": "the Materials Project"}], "energy_above_that_mixture_meV_per_atom": 36}, "structure": {"cell": {"a": 10.036, "c": 12.142}, "sites": [["Sr", "6a", 0, 0, 0.25], ["Sr", "18e", 0.3586, 0, 0.25], ["Pb", "6b", 0, 0, 0], ["O", "36f", 0.0304, 0.1912, 0.3944]], "relaxed_in": "r²SCAN", "before_relaxation": {"source": "a calculated one from the Alexandria database", "space_group": "R-3c", "cell": {"a": 10.168, "c": 12.244}, "sites": [["Sr", "6a", 0, 0, 0.25], ["Sr", "18e", 0.3562, 0, 0.25], ["Pb", "6b", 0, 0, 0], ["O", "36f", 0.0319, 0.1921, 0.3938]]}}, "notes_on_the_results": {"notes": ["Through its 6 O, Sr1 shares faces with 2 Pb, edges with 9 Sr, and corners with 6 Sr (Sr–O–Sr 165°). Through its 8 O, Sr2 shares faces with 4 Sr and 2 Pb, edges with 7 Sr, and corners with 6 Sr and 2 Pb. Through its 6 O, Pb shares faces with 8 Sr, and corners with 6 Sr.", "The relaxed crystal is itself among the listed phases, one from Alexandria.", "No moments survive from a start with parallel spins.", "The band gap is indirect, from the zone-boundary point k = (0.5, 0.5, 0) to Γ. The least direct gap lies at Γ. Here k is in the reciprocal axes of the conventional cell."]}, "run_times": {"relaxation_and_ground_state": ["The learned potential PET-MAD, first guess at the structure, which DFT may not use (22 atoms): 21 s on 4 vCPUs (Intel Xeon).", "r²SCAN single point, 2 runs (22 atoms): 15 s (32 k-points, spin-polarised) and 17 s (108 k-points) on 4 vCPUs (Intel Xeon 6975P-C).", "r²SCAN relaxation (22 atoms, 32 k-points, 6 steps): 27 s on 4 vCPUs (Intel Xeon Platinum 8488C).", "r²SCAN single point with band energies, 2 runs (22 atoms, 32 k-points): 8 s (bands at 42 k-points) and 9 s (bands at 30 k-points) on 16 vCPUs (Intel Xeon).", "r²SCAN single point (22 atoms, 3×3×3 k-mesh): 6 s on 4 vCPUs (Intel Xeon).", "r²SCAN+SOC single point with band energies (22 atoms, 3×3×3 k-mesh, bands at 10 k-points): 15 s on 16 vCPUs (Intel Xeon).", "Together these used 14 vCPU-minutes."]}}